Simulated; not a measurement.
{"formula": "Tl2HfW3O12", "space_group": "R-3m", "property": "effective masses", "method": {"name": "r²SCAN without spin–orbit coupling or phonons, as the bare bands' conductivity masses, averaged over each edge's carriers at 300 K", "program": "The DFT code and BoltzTraP2 26.3.1", "known_error": "Without spin–orbit coupling, masses in compounds of Tl, Pb, Bi, Po or At can be far off, and in our tests on two lead chalcogenides were about four times the measured ones or more."}, "notes": ["A carrier's mass is the harmonic mean over directions.", "The distance to the next band is the least at one k-point, among the states within 0.1 eV of the edge.", "Spin–orbit coupling on its heavy atoms can change the masses markedly.", "Values are capped at 50 mₑ. A heavier mass is only rough, and the interpolation's noise can make it far too light.", "Coordinates of k are in the reciprocal axes of the conventional cell.", "The remaining notes are on the crystal's structure and ground state.", "In a wide-gap oxide of Ti, V, Nb, Ta, Mo or W, the gap in r²SCAN is typically 0 to 15% below the measured edge of absorption, by our tests.", "With spin–orbit coupling a gap in r²SCAN is usually too narrow, so it needn't be nearer the real one than the gap without."], "caution": "Some of these results are doubtful; see the notes after them.", "values": {"electron_mass_mₑ": 1.5, "electron_masses_by_direction_mₑ": {"in the ab plane": 1.0, "along c": "over 50"}, "electron_density_of_states_mass_mₑ": 5.9, "effective_density_of_conduction_states_at_300_K_per_cm3": 3.6e+20, "conduction_bottom_at": "near k = (0.33, 0.33, 0)", "distance_to_the_next_conduction_band_eV": 0.0, "hole_mass_mₑ": 2.5, "hole_masses_by_direction_mₑ": {"in the ab plane": 3.9, "along c": 1.4}, "hole_density_of_states_mass_mₑ": 8.7, "effective_density_of_valence_states_at_300_K_per_cm3": 6.5e+20, "valence_top_at": "near k = (0.2, 0.4, 1)", "distance_to_the_next_valence_band_eV": 0.0}, "structure": {"cell": {"a": 7.309, "c": 18.26}, "sites": [["Tl", "6c", 0, 0, 0.3408], ["Hf", "3a", 0, 0, 0], ["W", "9d", 0.5, 0, 0.5], ["O", "18h", 0.1214, 0.8786, 0.1843], ["O", "18h", 0.1327, 0.8673, 0.9338]], "relaxed_in": "r²SCAN", "starting_structure": "a calculated one from the Alexandria database"}, "ground_state": {"method": "r²SCAN", "program": "dft", "energy_above_hull_meV_per_atom": 22, "magnetic_order": "none"}, "notes_on_the_results": {"notes": ["Electrons, whose edge lies at a point near k = (0.33, 0.33, 0): 1.03 mₑ in the ab plane and over 110 along c, with a harmonic mean of 1.54. Their density-of-states mass, with all bands and valleys, is 5.86 mₑ. At the edge's own wavevector, the next band lies 0.64 eV higher. Among the states within 0.1 eV of the edge, that vertical distance falls to zero.", "With spin–orbit coupling the conduction bottom is at Γ, so the electrons' masses may differ from these."]}, "run_times": {"this_property": ["r²SCAN single point with band energies, 3 runs (18 atoms, 50 k-points): from 11 s (bands at 1 k-point) to 14 s (bands at 24 k-points) on 4 vCPUs (AMD EPYC), summing to 39 s.", "r²SCAN single point with band energies, 4 runs (18 atoms, 50 k-points): from 17 s (bands at 193 k-points) to 28 s (bands at 320 k-points) on 16 vCPUs (AMD EPYC), summing to 89 s.", "BoltzTraP2, band interpolation and Boltzmann transport (18 atoms, 10 bands, 469 irreducible k-points): 17 s on 4 vCPUs (AMD EPYC).", "Together these used 27 vCPU-minutes."]}}